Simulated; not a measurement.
{"formula": "MgPd2Sn", "space_group": "P4/mmm", "property": "Bader charges", "method": {"name": "r²SCAN, with Bader's analysis of the density", "program": "our DFT code", "known_error": "In our tests on over 100 crystals, our DFT code's and VASP's mean charges of an element differed by 0.01 e in the median, and by about 0.3 e at most, in perchlorates, where our DFT code's match a calculation with all the electrons."}, "notes": ["A Bader charge is not an oxidation state: in a salt it's usually smaller, and in an alloy it also counts how the atoms share the space.", "Our own script averages the atoms' charges, and gives any maximum of the density on a bond between two like atoms of a non-metal or metalloid to those atoms.", "Electrons between the atoms, as in an electride, count as an atom's unless the density has a maximum there.", "The values leave out spin–orbit coupling."], "structure": {"cell": {"a": 4.465, "c": 3.368}, "sites": [["Mg", "1a", 0, 0, 0], ["Pd", "2e", 0, 0.5, 0.5], ["Sn", "1c", 0.5, 0.5, 0]], "relaxed_in": "r²SCAN", "starting_structure": "a calculated one from the Open Quantum Materials Database"}, "values": {"mean_charges_e": {"Mg": 1.61, "Pd": -0.98, "Sn": 0.35}, "mean_basin_volumes_Å3": {"Mg": 5.6, "Pd": 21.4, "Sn": 18.7}}, "ground_state": {"method": "r²SCAN", "program": "our DFT code", "energy_above_hull_meV_per_atom": 32, "magnetic_order": "none"}, "notes_on_the_results": {"notes": ["The remaining notes are on the crystal's structure and ground state.", "The crystal lies 32 meV per atom above another structure of this formula, one from the Materials Project in space group Fm-3m."]}, "run_times": {"this_property": ["Our DFT code, r²SCAN single point with Bader charges (4 atoms, 3,146 k-points): 24 s on 4 vCPUs (Intel Xeon)."]}}